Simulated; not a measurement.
{"formula": "W3Mo", "space_group": "Immm", "property": "orbital make-up of the electronic states", "method": {"name": "r²SCAN, with Löwdin's projections of the states", "program": "our DFT code", "known_error": "In our tests on 61 crystals, our DFT code and VASP agreed within 0.05 eV on a centre and 1 point on a share nine times in ten, but another choice of orbitals often changes a share by 10 to 60% of itself, and typically moves a centre by 0.1 eV, or by 0.3 for an early metal's d and 0.7 for a metal's p."}, "notes": ["Our DFT code projects the states on free atoms' orbitals, made orthogonal by Löwdin's method, and our own script averages over energy, so counts and shares are approximate.", "A shell's centre is the mean energy of the middle 80% of its filled states, over all its element's atoms, and its marks are the means around their 10% and 90% points. Its count includes its share of the bonds, so a formally empty shell has one too.", "Energies are from the Fermi level, and states are counted down to −17 eV. A shell may have gaps between its marks, so its centre is a mean and needn't be a level. Weight in a distant band can pull a mark far out, and the centre too.", "Densities of states are of both spins, and are converged to about 5%, except beside narrow peaks and in dips. Those at the Fermi level are averaged over about 0.1 eV, so beside a steep edge they take in its tail.", "The rest of the states lies in shells that aren't named, such as most elements' outer s, or in no orbital, as between the atoms. Most metals' empty p shells aren't projected on, so their neighbours' counts and shares take in part of that weight.", "These states are calculated without spin–orbit coupling, which would split W 5d."], "values": {"filled_shells": {"W 5d": {"electrons_per_atom": 4.9, "centre_eV": -3.2, "lower_mark_eV": -5.3, "upper_mark_eV": -1.3}, "Mo 4d": {"electrons_per_atom": 5.2, "centre_eV": -3.15, "lower_mark_eV": -5.4, "upper_mark_eV": -1.3}}, "states_at_the_fermi_level_per_eV_per_atom": 0.4, "mean_states_per_eV_per_atom_in_ranges_from_the_fermi_level": {"−1.5 to 0 eV": 0.46, "−0.3 to 0 eV": 0.4, "0 to 0.3 eV": 0.49, "0 to 1.5 eV": 0.71}, "shares_at_the_fermi_level_percent": {"W 5d": 60, "Mo 4d": 26, "the rest": 14}, "states_at_the_fermi_level_per_eV_per_atom_of_its_element": {"W 5d": 0.32, "Mo 4d": 0.41}}, "structure": {"cell": {"a": 3.164, "b": 4.476, "c": 8.95}, "sites": [["W", "2a", 0, 0, 0], ["W", "4j", 0.5, 0, 0.2501], ["Mo", "2c", 0.5, 0.5, 0]], "relaxed_in": "r²SCAN", "starting_structure": "a calculated one from the Alexandria database"}, "ground_state": {"method": "r²SCAN", "program": "our DFT code", "energy_above_hull_meV_per_atom": 2, "magnetic_order": "none"}, "notes_on_the_results": {"notes": ["Within 1.5 eV of the Fermi level the density of states, per eV and atom and averaged over about 0.1 eV, is highest (1.00) at the upper end of that range. Within 1.5 eV of the Fermi level it is lowest (0.35) at −0.65 eV."]}, "run_times": {"this_property": ["Our DFT code, r²SCAN single point with density of states (4 atoms, 12×12×12 k-mesh, 22×22×22 k-mesh for the density of states): 15 s on 16 vCPUs (AMD EPYC)."]}}